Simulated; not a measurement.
{"formula": "CuMnGeS4", "space_group": "Imma", "property": "relaxed structure and formation energy", "method": {"name": "r²SCAN", "program": "dft", "known_error": "On magnetic metals in our tests, it missed measured formation enthalpies by 0.08 eV per atom and volumes by 2% on average. Its competing phases and elements may have used any of our builds. Put on one zero, their energies agreed within 0.13 meV per atom in nine of ten, but about one magnetic run in fifty ended in another state."}, "notes": ["A learned potential took the relaxation's first steps, and DFT finished it. No distortion of lower symmetry was looked for, except any that an order of spins or orbitals brings, so the crystal may be unstable against one.", "The hull is built from a list of measured and predicted phases of these elements, in the same method. Most of those were relaxed by a learned potential and then loosely by DFT, which in a few left the potential's cell as it was.", "In our tests the cohesive energies of 22 transition metals missed by 0.4 eV per atom on average, and a compound carries its elements' errors in proportion.", "The states at the Fermi level are averaged over about 0.1 eV.", "A label such as S1 counts that element's sites, in the structure's order.", "Our list of phases has no other structure of this formula, so none was compared.", "Without a U, r²SCAN can turn an insulating sulfide or selenide with moments into a metal, as r²SCAN did GaV₄S₈ in our tests, though most such metals had no gap in HSE06 either.", "r²SCAN can give a metal moments that are too large, or that the real one lacks, and can choose the wrong order."], "structure": {"cell": {"a": 7.064, "b": 7.102, "c": 9.876}, "sites": [["Cu", "4e", 0, 0.25, 0.6307], ["Mn", "4c", 0.25, 0.25, 0.25], ["Ge", "4a", 0, 0, 0], ["S", "8h", 0, 0.0142, 0.2433], ["S", "8i", 0.2409, 0.25, 0.0081]], "relaxed_in": "r²SCAN", "before_relaxation": {"source": "a calculated one from the Alexandria database", "space_group": "Imma", "cell": {"a": 6.917, "b": 7.056, "c": 9.951}, "sites": [["Cu", "4e", 0, 0.25, 0.6286], ["Mn", "4c", 0.25, 0.25, 0.25], ["Ge", "4a", 0, 0, 0], ["S", "8h", 0, 0.0221, 0.2445], ["S", "8i", 0.2461, 0.25, 0.0182]]}}, "values": {"formation_energy_eV_per_atom": -0.557, "energy_above_hull_meV_per_atom": 52, "cohesive_energy_eV_per_atom": 3.82, "band_gap_eV": 0.0, "states_at_fermi_level_per_eV_per_atom": 0.34, "unenhanced_sommerfeld_coefficient_mJ_per_K2_per_mol_of_atoms": 0.79, "density_g_per_cm3": 4.28, "volume_Å3_per_atom": 17.69, "magnetic_order": "ferromagnetic", "kind_of_order_is_decided_in_this_method": true, "net_moment_μB_per_formula_unit": 3.45, "dimensions_of_bonding": 3, "is_polar": false, "nearest_neighbours_Å": {"Cu–S": 2.25, "Mn–S": 2.39, "Ge–S": 2.41}, "neighbours": {"Cu": "4 S (2 at 2.25 and 2 at 2.29 Å) [CuS₄ tetrahedron, angles 106 to 113°]", "Mn": "6 S (2 at 2.39 and 4 at 2.43 Å) [MnS₆ octahedron, angles 87 to 93°]", "Ge": "6 S (2 at 2.41 and 4 at 2.46 Å) [GeS₆ octahedron, angles 86 to 94°]", "S1": "1 Cu at 2.25 Å, 1 Ge at 2.41 Å and 2 Mn at 2.43 Å", "S2": "1 Cu at 2.29 Å, 1 Mn at 2.39 Å and 2 Ge at 2.46 Å"}, "shortest_distances_of_other_pairs_Å": {"Mn–Ge": 3.52, "Mn–Mn": 3.53, "Ge–Ge": 3.55}, "lowest_mixture_of_other_formulas": [{"formula": "Cu3GeS4", "space_group": "I-42m", "share_of_atoms": 0.286, "formation_energy_eV_per_atom": -0.429, "structure_is_from": "Alexandria"}, {"formula": "CuMn2S4", "space_group": "Fd-3m", "share_of_atoms": 0.25, "formation_energy_eV_per_atom": -0.788, "structure_is_by_analogy": true}, {"formula": "Mn2GeS4", "space_group": "Pnma", "share_of_atoms": 0.25, "formation_energy_eV_per_atom": -0.813}, {"formula": "GeS2", "space_group": "P2_1/c", "share_of_atoms": 0.214, "formation_energy_eV_per_atom": -0.402, "structure_is_from": "the Materials Project"}], "energy_above_that_mixture_meV_per_atom": 52}, "notes_on_the_results": {"notes": ["Through its 4 S, Cu shares corners with 6 Mn and 6 Ge. Through its 6 S, Mn shares edges with 2 Mn and 4 Ge, and corners with 6 Cu. Through its 6 S, Ge shares edges with 4 Mn and 2 Ge, and corners with 6 Cu.", "The formation energy is relative to fcc Cu, antiferromagnetic δ-Mn (lower in r²SCAN than its usual form), diamond Ge and orthorhombic S₈."]}, "run_times": {"relaxation_and_ground_state": ["The learned potential PET-OMat, first guess at the structure, which DFT may not use (14 atoms): 8 s on 4 vCPUs (Intel Xeon).", "r²SCAN single point, 3 runs (14 atoms, spin-polarised): from 10 s (48 k-points) to 22 s (5×5×5 k-mesh, light settings) on 4 vCPUs (AMD EPYC), summing to 46 s.", "r²SCAN single point, 13 runs (spin-polarised): from 10 s (14 atoms, 5×5×5 k-mesh, light settings) to 51 s (56 atoms, 48 k-points, light settings) on 16 vCPUs (AMD EPYC), summing to 5.3 min.", "r²SCAN relaxation, 2 runs (14 atoms, spin-polarised): 36 s (192 k-points, 9 steps) and 39 s (180 k-points, 8 steps) on 16 vCPUs (AMD EPYC).", "r²SCAN single point (14 atoms, 48 k-points, spin-polarised): 17 s on 4 vCPUs (AMD EPYC).", "r²SCAN relaxation (14 atoms, 180 k-points, spin-polarised, 8 steps): 26 s on 16 vCPUs (AMD EPYC).", "r²SCAN single point with band energies (14 atoms, 7×7×7 k-mesh, bands at 176 k-points, spin-polarised): 31 s on 16 vCPUs (AMD EPYC).", "Together these used 2.1 vCPU-hours."]}}